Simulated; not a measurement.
{"fragment": "HN(CH3)2", "formula": "C2H7N", "covered_by": "Al*, 24 in the cell, or 17.5 a nm²", "face": "γ-TiAl(110)", "about": "Part of a network of reactions for the thermal atomic layer deposition of TiAl on itself. The slab was cut from the crystal at rev-vdW-DF2's lattice (a = 2.808, c = 4.064 Å), and is 8.4 Å thick, with its lowest 57% of atoms held and Al outermost. Its indices are those of the usual four-atom cell, whose a is √2 times that one. In rev-vdW-DF2 it had the lowest surface energy, by only 1 to 3%, of 8 endings of 5 low-index faces that aren't polar, each in its smallest cell, at chemical potentials midway between those of the film's equilibria with its two neighbouring solids. In rev-vdW-DF2's tests of this slab with Cl, CO and an adatom, a finer k-mesh than the energies' moved an energy of adsorption by up to 0.02 eV (1.3%), a wider cell (where the site was the same) by 0.02 eV (1.4%), and more held layers by 0.09 eV (6.0%), where the percentages are of those energies' mean size. The film is taken to be this form of the crystal, though it may grow in another, or be amorphous. The clean slab has no moment in rev-vdW-DF2, but r²SCAN+rVV10 has a magnetic state that is 5 meV an atom lower, which isn't used.", "method": "Plane-wave PAW DFT in our DFT code. rev-vdW-DF2 made the structures and vibrations, from starts that learned potentials proposed, and r²SCAN+rVV10, optB88-vdW and RPBE are single points on those structures. optB88-vdW is close kin to rev-vdW-DF2, so their agreement shows little. RPBE has no dispersion, so it binds large fragments too weakly, to the slab and to each other. A star marks what is adsorbed. Energies are electronic, with no zero-point energy unless they say so. PET-MAD ran with D3 dispersion. The slab is Al48Ti36, with its lowest 48 atoms held, in a cell of 1.37 nm² by 27.5 Å, with a dipole correction. Its k-mesh is 2×2 shifted for structures and 3×3 for energies, which are extrapolated from a Gaussian smearing of 0.2 eV. Each energy had a search for lower electronic states. rev-vdW-DF2's also tested for a magnet, and the other methods have spin only where it found one. In a bond or a structure the slab's atoms are marked (s) and the layer's (l), and z is from the slab's highest atom under the layer alone. Atoms count as bonded within 1.22 times the sum of their covalent radii plus 0.1 Å, and hollows of different stacking aren't told apart. Wavenumbers are with the slab held still, so by the reduced mass the stretch of a bond to one of its atoms is too low, by up to about half where that atom is much the lighter. The layer is held still too, so the stretch of a heavy atom's bond to one of its light atoms can be several times too low. The layer serves as the surface. Its atoms stay near their places in the lowest arrangement found in which all touch the slab, and none of the slab's moves by over about 1.8 Å. Each energy is taken against that layer alone. Whatever the equation names is added to the whole layer. Whether such a layer would form, or last at a process's temperature, isn't tested here.", "the_layer_alone_in_rev-vdW-DF2": {"copies_by_their_bonds": {"Al to 4 Al and 1 Ti": 12, "Al to 1 Al": 12}, "contacts_of_bonding_length_between_copies": {"Al–Al": 72}}, "known_errors": ["Against 9 binding energies of H, O and small molecules on Ru, Rh and Ir, derived from measurements, the mean absolute error was 0.33 eV (29% of the mean size) in rev-vdW-DF2, 0.49 (43%) in r²SCAN+rVV10, 0.33 (29%) in optB88-vdW and 0.29 (25%) in RPBE. In rev-vdW-DF2, all of them were too strong. RPBE's error is mostly that of NH₃ and two alkanes, which it binds too weakly or not at all. In rev-vdW-DF2, 7 differences between them of over 0.2 eV (0.61 on average) were 25% off, and 100% had the right sign. So rev-vdW-DF2 missed our pass mark (0.2 eV and 25%, with differences under 50% off and 85% right in sign). Trends between faces are barely tested. No measured case had a halogen, a precursor or a large ligand, or was on Mo or a compound.", "That check is of clean faces. Among spectators only two values were checked, water's binding among O on Ru and CO's barrier to burning among O on Rh (with 0.44 of a layer, against the measured 0.5), and the mean absolute error was 0.18 eV (20% of the mean size) in rev-vdW-DF2, 0.33 (37%) in r²SCAN+rVV10, 0.18 (21%) in optB88-vdW and 0.27 (30%) in RPBE. These are too few for a pass.", "A lower arrangement may exist. A fragment that is no step's reactant has seldom had such a start.", "Of 161 random states and tops on covered faces, a search twice as long from another seed found one lower by over 0.1 eV for 29 (18%), by 1.12 eV at most, and only a higher one for 25. It found one for 1 of the 2 that had none.", "In 14 random cases with no spin in the narrower cells, VASP's r²SCAN+rVV10 gave the saddles' heights over their two ends within 0.008 eV of this program's on average (1.0% of their mean size), and 0.04 eV at worst."], "search": "The learned potential PET-MAD relaxed 112 starts, and then 64 changes to the lowest. Another learned potential relaxed the lowest again, with more starts. DFT relaxed 3 of the proposed structures.", "reaction": "HN(CH3)2(g) → HN(CH3)2*", "its_energy_eV": {"covered": {"rev-vdW-DF2": -1.11, "r²SCAN+rVV10": -1.23, "optB88-vdW": -1.14, "RPBE": -0.46, "range": "0.77 eV, 78% of their mean size (0.12 eV without RPBE)", "signs": "agree"}, "clean": {"rev-vdW-DF2": -1.15, "r²SCAN+rVV10": -1.26, "optB88-vdW": -1.19, "RPBE": -0.56}}, "rise_from_the_clean_face_eV": {"rev-vdW-DF2": 0.05, "r²SCAN+rVV10": 0.03, "optB88-vdW": 0.05, "RPBE": 0.1, "range": "0.07 eV, of values near zero (0.02 eV without RPBE)", "signs": "too near zero to tell"}, "in_rev-vdW-DF2": {"bonded": "N to 1 Al", "bonded_on_the_clean_face": "N to 1 Al", "bonds_to_the_slab_Å": {"N5–Al(l)": [2.08]}, "own_bonds_Å": {"C1–N5": 1.48, "N5–C7": 1.48}, "bader_charge_e": -0.12, "bader_charges_e": {"C1": 0.28, "N5": -1.17, "C7": 0.28}, "work_function_eV": {"the_layer_alone": 4.44, "with_it": 3.67}, "wavenumbers_cm-1": "50 70 78 176 188 226 244 371 418 861 975 993 1037 1093 1192 1219 1383 1390 1407 1424 1440 1444 1451 2929 2931 3004 3006 3014 3018 3235", "structure_Å": "C1 0.00 0.00 5.66; H2 -0.97 -0.27 5.22; H3 0.18 1.07 5.50; H4 -0.01 -0.21 6.74; N5 1.08 -0.77 5.00; H6 0.86 -1.78 5.09; C7 2.40 -0.52 5.63; H8 2.70 0.52 5.43; H9 2.35 -0.70 6.71; H10 3.14 -1.20 5.18; Al(l) 1.17 -0.58 2.92"}, "run_times": ["a search for a fragment's layers with the learned potential PET-MAD (114 atoms): 3,559 s on 16 vCPUs (AMD EPYC).", "anneals by molecular dynamics, and relaxations with a learned potential, and not DFT (108 atoms): 106 s on one shared H100.", "relaxations with a learned potential, and not DFT, 2 runs (108 to 118 atoms): 1 to 8 s each on one shared H100.", "rev-vdW-DF2 relaxation of a slab in our DFT code, 4 runs (108 to 118 atoms): 40 to 491 s each on 16 vCPUs (AMD EPYC, Intel Xeon).", "rev-vdW-DF2 single point on a slab in our DFT code, with a search for lower electronic states, 4 runs (108 to 118 atoms): 56 to 1,089 s each on 16 vCPUs (Intel Xeon).", "a search for a fragment's poses with the learned potential PET-MAD (118 atoms): 1,067 s on 16 vCPUs (Intel Xeon).", "r²SCAN+rVV10 single point on a slab in our DFT code, with a search for lower electronic states, 2 runs (108 to 118 atoms): 210 to 217 s each on 16 vCPUs (AMD EPYC).", "optB88-vdW single point on a slab in our DFT code, with a search for lower electronic states, 2 runs (108 to 118 atoms): 52 to 89 s each on 16 vCPUs (AMD EPYC, Intel Xeon).", "RPBE single point on a slab in our DFT code, with a search for lower electronic states, 2 runs (108 to 118 atoms): 77 to 144 s each on 16 vCPUs (Intel Xeon).", "rev-vdW-DF2 force constants of an adsorbate by finite differences in our DFT code, 2 runs (118 atoms): 524 to 565 s each on 16 vCPUs (AMD EPYC)."]}